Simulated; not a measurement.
{"property": "cleavage", "host": "PtSi", "host_structure": "MnP-type", "plane": "(1 0 0)", "series": ["The cleavage of MnP-type PtSi", "The cleavage of MnP-type crystals on (1 0 0)"], "definition": "The work of separation is the energy to part the crystal at a cut, per unit area, and so is the sum of the two new faces' energies. The rigid one moves the two sides apart with no atom relaxed, and the traction is its slope with the opening. The cut is the one with the lowest relaxed work that was found in the plane's own cell, and the lowest work also counts any wider cell that was searched. Griffith's toughness is the stress intensity at which a sharp mode-I crack on this plane releases the lowest work, by anisotropic elasticity in plane strain. It is given as a range over the directions of the crack's front. It leaves out lattice trapping and plastic flow, so a ductile metal's real toughness is far higher. The z axis is the plane's normal, so a slab's upper face is (1 0 0).", "method": "r²SCAN in VASP 6.6.1 (a patched build), on 24 atoms that are 16.8 Å thick, in a cell of 3.61 × 5.95 Å, with about 12.5 Å of vacuum once they're apart. The learned potential PET-MAD ranked 8 cuts of the plane's own cell, and searched the lowest for other forms, in 112 relaxations from shakes and bursts of heat. It searched 3 doubled cells likewise, for reconstructions and stepped cuts, in 361 more. r²SCAN then relaxed the starts that are listed, and every value and structure here is DFT's. No atom was added or removed, and a reconstruction of a longer period would be missed. Proposed forms in which a layer peels off were left out, since in a metastable crystal they begin another phase. So were clean faces on which the search's heat or hard shakes had put an atom on another element's site, or sunk one metal below another, which takes diffusion. The slab's middle, with 6 of its atoms, was held as in the crystal. The rest was relaxed on 24 k-points, and the energy is on 72 k-points, with Methfessel–Paxton smearing of 0.2 eV and, where its faces differ, a dipole correction. A relaxation had that only if the slab has a gap and its two vacuum levels differ by over 1 eV. The closed cell has the same points in the plane, and its cut was opened by lengthening its third vector, with fewer points along that as it opens, which can move the curve's tail by up to 3% of the work. All values are from plane waves to 600 eV and the PAW datasets Pt_sv_GW and Si. Stresses were corrected for the basis's Pulay stress. Moments, parallel on each face, were tried on any d elements among the atoms that lose bonds. A magnetic state is given if it's over 4 meV lower, so where moments are just setting in, a traction can be too high by a few per cent of the peak. PBEsol, RPBE and r²SCAN+rVV10 repeated the key energies, and the traction at r²SCAN's peak, as single points on its structures, strained to their own lattices, but for r²SCAN+rVV10, which is on r²SCAN's. The other functionals had the starting moments of r²SCAN's magnetic states, and tried no others. Bader's charges are from critic2. Neighbours are listed out to 2.95 Å, or to 1.22 times the nearest one's distance if that is more, and gaps are those on the k-mesh. There is no spin–orbit coupling, zero-point motion or temperature.", "known_errors": "The main method missed its check against published measurements, most of them taken from abstracts or at second hand: Griffith's toughness was off by 64% (1.3 MPa√m) at the median of 12 measured planes of metallic crystals, and too low in 9, as plastic flow adds to the real one, and the order was right in 60% of the pairs whose measurements differ by over 30%. The plane of lowest toughness was one that is seen to cleave most readily in 36 of 47 crystals. In a sample of planes, a finer k-mesh or a thicker slab moved the work by under 1%, but by 3% where a face reconstructs deeply. Single points in a second code, our DFT code, on the same structures gave most works within 2%, and all within about 4%. With dispersion a slab still attracts its images: twice the vacuum raised such functionals' works by up to 0.013 J/m², which is 3% of a layered crystal's. A harder search of the wider cells was then added wherever a wider form competes, except in metallic elements, but such a plane may have a still lower one. The traction is that of the cut of the lowest rigid work, and on the learned potential another cut's peak is over 10% lower in 4% of planes.", "doubts": ["Some of these results are doubtful; see the notes after them."], "rigid_work_of_separation_J_per_m2": {"r2SCAN": 3.62, "PBEsol": 3.82, "RPBE": 2.89, "r2SCAN+rVV10": 4.21}, "relaxed_work_of_separation_J_per_m2": {"r2SCAN": 3.18, "PBEsol": 3.48, "RPBE": 2.51, "r2SCAN+rVV10": 3.78}, "agreement_on_the_lowest_work": "The methods span 1.27 J/m², or 39% of their mean size.", "peak_traction_GPa": {"r2SCAN": 27.3, "PBEsol": 28.2, "RPBE": 23.6, "r2SCAN+rVV10": 28.7}, "agreement_on_the_traction": "The methods span 5.1 GPa, or 19% of their mean size.", "opening_at_the_peak_r2SCAN_ang": 0.55, "cut": {"bonds_broken_in_the_cell": "2 Pt–Si of 2.42 Å, 4 Pt–Si of 2.66 Å, 2 Pt–Pt of 2.88 Å", "outermost_atoms": "1 Si on both faces", "gap_between_its_atomic_planes_ang": 0.81, "bonds_broken_per_nm2": 37.2, "rigid_work_per_broken_bond_r2SCAN_eV": 0.61}, "perfect_crystal_r2SCAN": {"space_group": "Pnma (62)", "conventional_cell_to_which_the_indices_refer": {"a_ang": 5.612, "b_ang": 3.61, "c_ang": 5.952}, "atoms": [{"element": "Si", "neighbours_ang": "1 Pt at 2.416, 2 Pt at 2.439, 1 Pt at 2.535, 2 Pt at 2.665, 2 Si at 2.867", "bader_charge_e": 1.19}, {"element": "Pt", "neighbours_ang": "1 Si at 2.416, 2 Si at 2.439, 1 Si at 2.535, 2 Si at 2.665, 2 Pt at 2.884, 2 Pt at 2.931", "bader_charge_e": -1.19}]}, "rigid_opening_r2SCAN": {"columns": ["opening_ang", "energy_J_per_m2", "traction_GPa"], "rows": ["0 | 0.0 | -0.34", "0.15 | 0.12 | 14.9", "0.3 | 0.414 | 23.2", "0.45 | 0.794 | 26.8", "0.55 | 1.065 | 27.3", "0.6 | 1.201 | 27.2", "0.8 | 1.725 | 24.8", "1.05 | 2.285 | 19.7", "1.4 | 2.835 | 11.9", "1.9 | 3.24 | 5.19", "2.6 | 3.484 | 1.66", "3.6 | 3.581 | 0.51", "apart | 3.623 | –"]}, "starts_on_the_coarser_mesh_r2SCAN": [{"start": "the rigid cut", "work_J_per_m2": 3.18, "ended": "as the one given"}, {"start": "the rigid cut", "cut": {"bonds_broken_in_the_cell": "2 Pt–Si of 2.54 Å, 4 Pt–Si of 2.66 Å, 2 Si–Si of 2.87 Å, 2 Pt–Pt of 2.88 Å, 2 Pt–Pt of 2.93 Å", "outermost_atoms": "1 Pt on both faces", "gap_between_its_atomic_planes_ang": 0.08}, "work_J_per_m2": 3.6}, {"start": "the rigid cut", "cut": {"bonds_broken_in_the_cell": "4 Pt–Si of 2.44 Å, 2 Pt–Si of 2.54 Å, 4 Si–Si of 2.87 Å, 2 Pt–Pt of 2.88 Å", "outermost_atoms": "1 Si on both faces", "shape": "the sides interlock by 0.81 Å"}, "work_J_per_m2": 3.51}, {"start": "the potential's lowest", "cut": {"bonds_broken_in_the_cell": "2 Pt–Si of 2.54 Å, 4 Pt–Si of 2.66 Å, 2 Si–Si of 2.87 Å, 2 Pt–Pt of 2.88 Å, 2 Pt–Pt of 2.93 Å", "outermost_atoms": "1 Pt on both faces", "gap_between_its_atomic_planes_ang": 0.08}, "work_J_per_m2": 3.35}, {"start": "the potential's lowest", "cut": {"bonds_broken_in_the_cell": "4 Pt–Si of 2.44 Å, 2 Pt–Si of 2.54 Å, 4 Si–Si of 2.87 Å, 2 Pt–Pt of 2.88 Å", "outermost_atoms": "1 Si on both faces", "shape": "the sides interlock by 0.81 Å"}, "work_J_per_m2": 3.67}, {"start": "a shake of the best", "work_J_per_m2": 3.18}], "relaxed_slab_r2SCAN": {"work_function_eV": 5.09, "outermost_atoms_of_either_face": [{"element": "Si", "depth_ang": 0.0, "moved_outwards_ang": -0.06, "moved_sideways_ang": 0.01, "neighbours_ang": "2 Pt at 2.380, 1 Pt at 2.413, 2 Si at 2.723", "bader_charge_e": 1.13}, {"element": "Pt", "depth_ang": 0.82, "moved_outwards_ang": 0.08, "moved_sideways_ang": 0.0, "neighbours_ang": "2 Si at 2.380, 1 Si at 2.452, 2 Si at 2.631", "bader_charge_e": -1.3}, {"element": "Pt", "depth_ang": 1.03, "moved_outwards_ang": -0.05, "moved_sideways_ang": 0.14, "neighbours_ang": "2 Si at 2.340, 2 Si at 2.417, 1 Pt at 2.846", "bader_charge_e": -1.43}, {"element": "Si", "depth_ang": 1.82, "moved_outwards_ang": 0.12, "moved_sideways_ang": 0.07, "neighbours_ang": "2 Pt at 2.340, 1 Pt at 2.419, 1 Pt at 2.452, 2 Si at 2.723, 2 Pt at 2.817", "bader_charge_e": 1.58}], "structure": {"cell_ang": [[3.61, 0.0, 0.0], [0.0, 5.952, 0.0], [0.0, 0.0, 28.5]], "atoms_ang": ["Si -2.708 -2.484 6.313", "Pt -0.903 -1.167 7.132", "Pt -2.708 -4.667 7.341", "Si -0.903 -3.406 8.132", "Si -2.708 -0.535 8.939", "Pt -0.903 -1.894 10.020", "Pt -2.708 -4.190 10.147", "Si -0.903 -5.539 10.981", "Si -2.708 -2.501 11.855", "Pt -0.903 -1.154 12.823", "Pt -2.708 -4.797 12.900", "Si -0.903 -3.467 13.861", "Si -2.708 -0.492 14.668", "Pt -0.903 -1.822 15.629", "Pt -2.708 -4.130 15.706", "Si -0.903 -5.477 16.673", "Si -2.708 -2.564 17.548", "Pt -0.903 -1.214 18.381", "Pt -2.708 -4.870 18.509", "Si -0.903 -3.511 19.590", "Si -2.708 -0.430 20.397", "Pt -0.903 -1.691 21.188", "Pt -2.708 -4.143 21.397", "Si -0.903 -5.460 22.216"]}}, "notes_on_the_results": {"doubts": ["In r²SCAN this structure is unstable, or nearly so, even with no load: its lowest phonon is 0.87i THz at Γ, and its stiffness's least eigenvalue 54 GPa. So the values are those of a crystal that may distort only as far as its cell and symmetry allow.", "The real crystal is stable. "]}, "run_times": ["r²SCAN relaxation of the crystal, in VASP (8 atoms): 4,678 s on 32 vCPUs (AMD EPYC).", "a search of cuts and their faces on the learned potential PET-MAD (24 atoms): 753 s on 16 vCPUs (Intel Xeon).", "r²SCAN relaxation of a slab, in VASP, 5 runs (24 atoms): 753 to 1,707 s each on 32 vCPUs (AMD EPYC).", "r²SCAN trial of moments, in VASP (24 atoms): 575 s on 32 vCPUs (AMD EPYC).", "r²SCAN relaxation of a slab, from a shake, in VASP (24 atoms): 1,117 s on 32 vCPUs (AMD EPYC).", "r²SCAN single point of a slab, in VASP, 5 runs (24 atoms): 144 to 1,239 s each on 32 vCPUs (AMD EPYC, Intel Xeon).", "r²SCAN single point of the closed cell, in VASP (24 atoms): 317 s on 32 vCPUs (AMD EPYC).", "r²SCAN single point of a partly opened cut, in VASP, 11 runs (24 atoms): 322 to 566 s each on 32 vCPUs (AMD EPYC, Intel Xeon).", "PBEsol relaxation of the crystal, in VASP (8 atoms): 160 s on 32 vCPUs (AMD EPYC).", "PBEsol single point of the closed cell, in VASP (24 atoms): 172 s on 32 vCPUs (Intel Xeon).", "PBEsol single point of a slab, in VASP, 2 runs (24 atoms): 297 to 312 s each on 32 vCPUs (Intel Xeon).", "PBEsol single point of a partly opened cut, in VASP (24 atoms): 284 s on 32 vCPUs (AMD EPYC).", "RPBE relaxation of the crystal, in VASP (8 atoms): 227 s on 32 vCPUs (AMD EPYC).", "RPBE single point of the closed cell, in VASP (24 atoms): 236 s on 32 vCPUs (AMD EPYC).", "RPBE single point of a slab, in VASP, 2 runs (24 atoms): 296 to 360 s each on 32 vCPUs (AMD EPYC, Intel Xeon).", "RPBE single point of a partly opened cut, in VASP (24 atoms): 293 s on 32 vCPUs (AMD EPYC).", "r²SCAN+rVV10 single point of the closed cell, in VASP (24 atoms): 402 s on 32 vCPUs (AMD EPYC).", "r²SCAN+rVV10 single point of a slab, in VASP, 2 runs (24 atoms): 559 to 640 s each on 32 vCPUs (AMD EPYC, Intel Xeon).", "r²SCAN+rVV10 single point of a partly opened cut, in VASP (24 atoms): 365 s on 32 vCPUs (AMD EPYC).", "a search of faces in a wider cell on the learned potential PET-MAD, 3 runs (48 atoms): 348 to 561 s each on 16 vCPUs (AMD EPYC, Intel Xeon).", "r²SCAN phonons and stiffness of the unstrained crystal, in VASP (32 atoms): 6,744 s on 32 vCPUs (AMD EPYC)."]}